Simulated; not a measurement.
{"formula": "TaVRhIr", "space_group": "I-4m2", "property": "magnetocrystalline anisotropy and orbital moments", "method": {"name": "r²SCAN with spin–orbit coupling, in the projected form, by second variation, summed by tetrahedra", "program": "dft", "known_error": "On 20 ferromagnetic metals in our tests, given their measured structures and orders, it had the measured easy direction for 16 and the anisotropy constant within a factor of two for 10, but another order can reverse its sign. r²SCAN has no unique form for spins that can tilt. On 60 random magnets with small cells, in the DFT code but with smearing, older PAW data and coarser k-meshes, the spin–orbit part in its multicollinear form, which we trust less, differed from the projected form's by a median of 21%, and had the other sign for 6. In the projected form, second variation came within 10% of self-consistent runs for 56 of the 58 of those that had both."}, "notes": ["In the calculated order, spins are opposed in half of the V–V pairs at 4.00 Å and in half at 4.67 Å. The real crystal's pattern can be another.", "With so heavy an element, second variation can be a third off a self-consistent result.", "The anisotropy is for 0 K, and includes the dipolar energy. We haven't tested the orbital moments against measurements.", "The remaining notes are on the crystal's structure and ground state.", "r²SCAN can give a metal moments that are too large, or that the real one lacks, and can choose the wrong order."], "caution": "The crystal's structure or ground state is in some doubt; see the notes after the results.", "values": {"anisotropy_constant_MJ_per_m3": 0.89, "anisotropy_energy_meV_per_magnetic_atom": 0.33, "easy_axis": "[2 0 −1]", "hard_axis": "[1 0 0.58]", "direction_is_clear_of_the_k_point_error": true, "orbital_moments_μB": {"spins along [2 0 −1]": {"V": -0.016, "Rh": 0.0}, "spins along b": {"V": -0.018, "Rh": 0.003}}}, "structure": {"cell": {"a": 4, "c": 7.423}, "sites": [["Ta", "2a", 0, 0, 0], ["V", "2b", 0, 0, 0.5], ["Rh", "2c", 0, 0.5, 0.25], ["Ir", "2d", 0, 0.5, 0.75]], "relaxed_in": "r²SCAN", "starting_structure": "a calculated one from the Alexandria database"}, "ground_state": {"method": "r²SCAN", "program": "dft", "energy_above_hull_meV_per_atom": 44, "magnetic_order": "antiferromagnetic"}, "notes_on_the_results": {"notes": ["Spin–orbit coupling is added to the collinear state by second variation. In r²SCAN the spin moments within atomic spheres are V ±1.48 μB.", "The easiest direction is [2 0 −1]. Spins along b cost 0.332 meV per magnetic atom more, and along [1 0 0.58], the hardest, 0.442. The barrier between the first two is K = 0.89 MJ/m³, to within about 0.06 from the k-points and how they are summed. The order has less symmetry than the crystal, and this is for the domain whose spins are reversed by the shortest step along a and kept by that along b.", "In meV per magnetic atom, the energy along b less that along [2 0 −1] is made of +0.304 from spin–orbit coupling in second variation with smearing, +0.033 from removing the smearing and −0.005 from the dipolar fields between the atoms (without a sample's shape). Half the change in each element's spin–orbit energy is Ta +0.065, V −0.052, Rh +0.112, Ir +0.156. That splits what two elements cause together equally between them, and would add up to the first part if second order were exact.", "Orbital moments are means over a site's atoms, projected on orthogonalised (Löwdin) atomic orbitals, in second variation, and positive where parallel to the atom's spin.", "The dipolar part is summed over the spin density of the run without spin–orbit coupling. It leaves out each atom's field on itself, taking an atom to be all the points that lie nearest to it. With touching spheres as the atoms, it would be −0.006 meV per magnetic atom, in place of −0.005.", "In its projected form, r²SCAN sees the spin density only along the direction that is being tested, so a tilt of the spins away from that direction has no exchange field.", "The finest k-mesh has 2,592 points. The directions' energies are summed on it by tetrahedra, which have no smearing but converge more slowly with the k-mesh. The density, the spin and orbital moments and the elements' shares have a Gaussian smearing of 0.1 eV. The PAW data and the cutoff, of 627 eV, are the defaults of the DFT code.", "The remaining notes are on the crystal's structure and ground state.", "In its magnetic order, a distortion strains the crystal by up to 0.4%, which is averaged out in the structure that is given."]}, "run_times": {"this_property": ["r²SCAN single point (8 atoms, 324 k-points, spin-polarised): 23 s on 8 vCPUs (Intel Xeon).", "NumPy and SciPy, dipolar sum over the spin density: 2 s on 8 vCPUs (Intel Xeon).", "r²SCAN single point with force-theorem magnetic anisotropy, continued from the converged state (8 atoms, 324 k-points, 2,592-point k-mesh for the non-self-consistent bands, spin-polarised): 8.8 min on 8 vCPUs (Intel Xeon).", "Together these used 74 vCPU-minutes."]}}